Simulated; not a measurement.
{"material": "amorphous Al₆₄Si₂₄Zr₁₂ oxide", "family": "amorphous high-κ oxides", "design": {"base": "Al", "second": "Zr", "second_percent": 12, "third": "Si", "third_percent": 24, "fourth": null, "fourth_percent": 0, "nitrogen": 0}, "nominal_atomic_percent": {"Al": 23.88, "O": 62.69, "Si": 8.96, "Zr": 4.48}, "method": "One cell of this glass, which learned potentials quenched from the melt and DFT then relaxed. One cell's values scatter about the glass's. Springs kept the hot anions from pairing. So fast a quench leaves more disorder than a real glass has, and the composition may really crystallise or unmix. VASP then calculated the cells in r²SCAN+rVV10 at one k-point, without spin. A cell counts as relaxed if no force is over 0.15 eV/Å. A learned potential proposes how the ions follow a strain or a field, and directions in which it slides are pinned. That can leave one cell's modulus a fifth too high. The moduli are Voigt's averages, an upper bound. Neighbours are counted within 1.32 times the cation's usual distance to its three nearest anions, and their means are over the cations. The mean bond length averages each kind of bond's median. The formation energy is from the elements' crystals and molecules, whose runs had their own cutoff and k-meshes, with no correction. The electrons' responses are plain r²SCAN's. The spectrum is of independent electrons on a finer mesh, with the empty bands raised by HSE06's shift. Tauc's line is fitted where α is 30,000 to 200,000 per cm, and no gap is given where it ends well below the cells' lowest transitions. The index is at 633 nm, from ε∞ in a finite field, with that spectrum's dispersion.", "check_against_measurements": {"summary": "Against measurements on dense films and bulk glasses of oxides and oxynitrides, this method's mean error, and its root-mean-square error in a change, were: density 1% low and 5% (45 cases); Young's modulus 18% low and 21% (29 cases); index 1% high and 3% (34 cases); dielectric constant κ 3% low and 37% (76 cases); Tauc gap 13% low and 23% (31 cases, and 1 with no value). Over amorphous materials of all sorts, they were 1% high and 2% for 50 bond lengths, and 1% high and 13% for 53 coordination numbers. No formation energy or thermal conductivity was compared.", "properties": {"density": {"bar": "met", "least_change_taken_as_resolved": "12%"}, "Young's modulus": {"bar": "missed, with an error in a change of 21% (23% among films), against a bar of 11% and 64% for predicting no change", "least_change_taken_as_resolved": "26%"}, "refractive index": {"bar": "missed, with an error in a change of 4.1% among films, against a bar of 3.5% and 19% for predicting no change", "least_change_taken_as_resolved": "7%"}, "dielectric constant κ": {"bar": "missed, with an error in a change of 37% (45% among films), against a bar of 15% and 90% for predicting no change", "least_change_taken_as_resolved": "57%"}, "Tauc gap": {"bar": "missed, with an error in a change of 23%, against a bar of 9% and 39% for predicting no change", "least_change_taken_as_resolved": "26%"}, "mean bond length": {"bar": "missed, with an error in a change of 2.7% among films, against a bar of 2% and 22% for predicting no change", "least_change_taken_as_resolved": "4%"}, "mean coordination number": {"bar": "missed, with an error in a change of 13% (15% among films), against a bar of 10% and 69% for predicting no change", "least_change_taken_as_resolved": "17%"}}}, "atoms_in_the_cell": {"Al": 24, "O": 62, "Si": 9, "Zr": 4}, "density_g_per_cm3": 3.118, "youngs_modulus_gpa": 105.096, "mean_coordination": 4.541, "mean_bond_length_angstrom": 1.813, "formation_energy_ev_per_atom": -3.173, "static_dielectric_constant": 8.233, "refractive_index": 1.665, "tauc_gap_ev": 5.622, "bulk_modulus_gpa": 74.586, "shear_modulus_gpa": 41.535, "electronic_dielectric_constant": 2.726, "hse06_gap_between_levels_at_gamma_ev": 5.247, "failures": [], "structure_from_the_learned_potential": {"cubic_cell_side_angstrom": 10.62, "positions_angstrom": {"Al": [[9.624, 4.389, 10.152], [0.314, 9.469, 0.03], [1.757, 5.48, 0.8], [6.02, 2.394, 7.061], [9.006, 5.853, 4.817], [9.113, 0.696, 3.096], [0.25, 9.77, 4.288], [6.322, 1.443, 10.109], [3.59, 6.909, 7.108], [9.946, 5.684, 1.816], [0.77, 4.541, 3.874], [6.887, 1.835, 4.135], [1.286, 1.77, 8.529], [6.098, 7.349, 7.686], [6.821, 7.344, 3.29], [3.044, 0.211, 0.603], [5.233, 9.076, 5.303], [2.444, 9.625, 8.515], [8.627, 3.414, 2.603], [3.667, 5.777, 4.64], [4.441, 6.49, 10.24], [6.124, 9.951, 2.223], [1.509, 2.549, 0.771], [5.301, 9.317, 10.11]], "O": [[4.335, 2.135, 6.399], [5.156, 4.835, 4.516], [3.714, 6.788, 3.16], [9.927, 0.262, 10.561], [1.827, 3.3, 7.979], [0.382, 8.724, 5.813], [9.969, 0.357, 5.453], [8.972, 4.424, 8.604], [1.941, 1.339, 10.145], [5.189, 1.433, 4.039], [4.734, 6.713, 8.559], [4.841, 2.256, 10.605], [2.638, 7.081, 5.487], [9.154, 1.874, 1.744], [1.834, 0.38, 7.554], [6.307, 10.51, 0.338], [2.839, 6.744, 0.399], [4.583, 3.835, 2.156], [0.498, 3.348, 5.367], [0.706, 9.29, 8.977], [5.013, 7.913, 0.476], [6.534, 3.89, 7.712], [2.71, 8.135, 7.842], [6.246, 1.003, 8.297], [1.027, 5.62, 2.388], [1.838, 9.503, 0.931], [6.218, 8.968, 8.575], [7.503, 6.408, 7.687], [10.228, 1.607, 7.779], [2.612, 1.767, 4.579], [5.672, 8.737, 3.636], [7.92, 2.127, 10.122], [7.302, 0.461, 3.029], [0.183, 6.244, 4.94], [7.705, 6.963, 4.736], [0.57, 0.608, 3.307], [2.616, 3.914, 0.461], [8.844, 2.186, 4.038], [5.088, 7.593, 6.242], [2.432, 4.552, 4.411], [0.163, 5.58, 0.074], [9.549, 4.66, 3.502], [7.257, 2.011, 5.893], [6.378, 5.894, 2.433], [9.487, 9.553, 3.102], [6.922, 3.397, 3.133], [6.472, 9.959, 6.174], [3.859, 10.172, 5.374], [10.517, 2.819, 10.427], [3.58, 5.18, 6.609], [1.397, 8.472, 3.628], [7.373, 8.565, 1.95], [8.618, 4.567, 6.084], [9.796, 8.354, 0.65], [0.978, 3.048, 2.603], [9.184, 6.976, 2.648], [4.271, 10.018, 1.793], [8.487, 10.053, 7.897], [4.984, 4.886, 10.432], [8.815, 4.456, 1.122], [2.592, 1.468, 1.852], [3.753, 10.085, 9.686]], "Si": [[1.721, 1.719, 3.206], [4.332, 3.678, 0.576], [6.917, 10.198, 7.672], [9.305, 1.675, 0.138], [8.987, 8.421, 2.003], [1.194, 7.533, 4.984], [4.064, 1.1, 5.087], [7.833, 4.848, 7.55], [5.733, 4.568, 3.053]], "Zr": [[9.476, 2.445, 6.015], [2.605, 3.529, 6.227], [10.383, 10.165, 7.332], [3.265, 8.176, 1.956]]}}, "structure_relaxed_by_dft": {"cubic_cell_side_angstrom": 10.632, "positions_angstrom": {"Al": [[9.63, 4.4, 10.165], [0.313, 9.478, 0.029], [1.761, 5.485, 0.8], [6.027, 2.396, 7.07], [9.018, 5.856, 4.817], [9.121, 0.698, 3.097], [0.246, 9.782, 4.294], [6.322, 1.441, 10.122], [3.597, 6.921, 7.112], [9.964, 5.684, 1.825], [0.773, 4.541, 3.88], [6.899, 1.839, 4.141], [1.297, 1.766, 8.523], [6.107, 7.359, 7.694], [6.813, 7.357, 3.303], [3.04, 0.209, 0.601], [5.234, 9.092, 5.309], [2.456, 9.639, 8.517], [8.644, 3.416, 2.61], [3.668, 5.783, 4.636], [4.453, 6.499, 10.252], [6.128, 9.964, 2.226], [1.504, 2.547, 0.762], [5.307, 9.326, 10.115]], "O": [[4.343, 2.131, 6.414], [5.157, 4.837, 4.527], [3.726, 6.803, 3.17], [9.949, 0.266, 10.587], [1.834, 3.303, 7.987], [0.378, 8.726, 5.82], [9.984, 0.353, 5.463], [8.975, 4.421, 8.617], [1.941, 1.339, 10.146], [5.196, 1.454, 4.047], [4.745, 6.719, 8.566], [4.847, 2.258, 10.63], [2.642, 7.089, 5.488], [9.161, 1.878, 1.749], [1.843, 0.376, 7.547], [6.31, 10.517, 0.339], [2.852, 6.742, 0.405], [4.588, 3.841, 2.164], [0.492, 3.347, 5.369], [0.719, 9.311, 8.989], [5.018, 7.927, 0.471], [6.542, 3.898, 7.709], [2.719, 8.149, 7.846], [6.25, 1.008, 8.309], [1.035, 5.619, 2.391], [1.839, 9.508, 0.926], [6.222, 8.98, 8.582], [7.519, 6.422, 7.698], [10.248, 1.601, 7.789], [2.618, 1.774, 4.58], [5.679, 8.756, 3.644], [7.924, 2.115, 10.135], [7.305, 0.463, 3.032], [0.183, 6.242, 4.943], [7.715, 6.969, 4.736], [0.568, 0.612, 3.318], [2.618, 3.914, 0.469], [8.855, 2.188, 4.047], [5.098, 7.607, 6.249], [2.436, 4.554, 4.416], [0.163, 5.582, 0.081], [9.564, 4.667, 3.503], [7.264, 2.012, 5.9], [6.385, 5.903, 2.44], [9.5, 9.57, 3.098], [6.934, 3.401, 3.138], [6.467, 9.979, 6.183], [3.861, 10.188, 5.371], [10.521, 2.827, 10.446], [3.58, 5.192, 6.624], [1.393, 8.479, 3.632], [7.381, 8.571, 1.965], [8.635, 4.574, 6.089], [9.796, 8.37, 0.644], [0.976, 3.051, 2.605], [9.217, 6.988, 2.658], [4.273, 10.031, 1.8], [8.496, 10.081, 7.906], [4.99, 4.893, 10.451], [8.825, 4.46, 1.129], [2.586, 1.462, 1.849], [3.759, 10.099, 9.697]], "Si": [[1.721, 1.722, 3.209], [4.331, 3.683, 0.583], [6.922, 10.214, 7.683], [9.314, 1.678, 0.14], [8.999, 8.426, 2.008], [1.194, 7.536, 4.989], [4.068, 1.111, 5.094], [7.844, 4.857, 7.552], [5.743, 4.573, 3.063]], "Zr": [[9.487, 2.444, 6.029], [2.614, 3.539, 6.236], [10.399, 10.163, 7.336], [3.267, 8.187, 1.954]]}}, "run_times": ["melt and quench on the learned potential PET-MAD-S 1.6 (with VASP's single points, to correct its pressure), 6 runs (99 to 102 atoms): 3,832 to 7,801 s each on 4 vCPUs (AMD EPYC, Intel Xeon).", "r²SCAN+rVV10 relaxation in VASP, 6 runs (99 to 102 atoms): 264 to 394 s each on 16 vCPUs (AMD EPYC, Intel Xeon).", "r²SCAN response to a field in VASP, 4 runs (99 to 102 atoms): 1,006 to 1,600 s each on 16 vCPUs (AMD EPYC, Intel Xeon).", "r²SCAN+rVV10 force constants in VASP, 4 runs (99 to 102 atoms): 396 to 691 s each on 16 vCPUs (AMD EPYC, Intel Xeon).", "r²SCAN+rVV10 elastic constants in VASP, 6 runs (99 to 102 atoms): 562 to 1,299 s each on 16 vCPUs (AMD EPYC, Intel Xeon).", "HSE06 levels in VASP, 4 runs (99 to 102 atoms): 119 to 196 s each on 16 vCPUs (AMD EPYC).", "r²SCAN optical spectrum in VASP, 4 runs (99 to 102 atoms): 531 to 594 s each on 16 vCPUs (AMD EPYC, Intel Xeon)."]}